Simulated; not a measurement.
{"formula": "MoO(AsO4)", "space_group": "P4/n", "property": "magnetic ground state among collinear orders", "method": {"name": "r²SCAN+U+rVV10 (U = 2.7 eV on Mo)", "program": "dft", "known_error": "On oxides and halides with a U in our tests, it told rightly whether a magnet has a net moment or is an antiferromagnet in 158 of 184, missed measured ordered moments by 0.3 μB on average, and gave an order to 10 of 11 that really have none. Its competing phases and elements may have used any of our builds. Put on one zero, their energies agreed within 0.13 meV per atom in nine of ten, but about one magnetic run in fifty ended in another state."}, "notes": ["The moments are spins alone, and a site's is that within a sphere whose radius is about 0.4 of its atom's shortest bond. That holds only a third to three quarters of a 4d or 5d ion's spin.", "A label such as O1 counts that element's sites, in the structure's order.", "A U can give moments to a compound with one d electron that really has none, as it does the metal SrVO₃, and VO₂, whose ions really pair."], "caution": "Some of these results are doubtful; see the notes after them.", "values": {"magnetic_order": "antiferromagnetic", "kind_of_order_is_decided_in_this_method": true, "net_moment_μB_per_formula_unit": 0.0, "site_moments_μB": {"Mo": [0.42, -0.42], "O1": [0.07, -0.07]}, "list_of_orders": [{"order": "the ground state's order (spins opposed in all of the Mo–Mo pairs at 4.15 Å, half at 4.71 Å and all at 6.32 Å)", "energy_meV_per_magnetic_atom": -1.4}, {"order": "spins opposed in none of the Mo–Mo pairs at 4.15 Å, half at 4.71 Å and all at 6.32 Å", "energy_meV_per_magnetic_atom": -1.4}, {"order": "spins opposed in none of the Mo–Mo pairs at 4.15 Å, half at 4.71 Å and half at 6.32 Å", "energy_meV_per_magnetic_atom": -0.7}, {"order": "spins opposed in all of the Mo–Mo pairs at 4.15 Å, all at 4.71 Å and none at 6.32 Å", "energy_meV_per_magnetic_atom": -0.6}, {"order": "parallel spins", "energy_meV_per_magnetic_atom": 0}]}, "structure": {"origin_choice": 2, "cell": {"a": 6.323, "c": 4.154}, "sites": [["Mo", "2c", 0.25, 0.25, 0.3233], ["As", "2a", 0.25, 0.75, 0], ["O", "2c", 0.25, 0.25, 0.7298], ["O", "8g", 0.0466, 0.6666, 0.7711]], "relaxed_in": "r²SCAN+U+rVV10 (U = 2.7 eV on Mo)", "starting_structure": "a guess, made by putting other elements into another crystal's structure, and relaxing or resizing it with learned potentials"}, "ground_state": {"method": "r²SCAN+U+rVV10", "program": "dft", "energy_above_hull_meV_per_atom": 0}, "notes_on_the_results": {"notes": ["By their coarse meshes of k-points, the list's energies can be several meV off.", "Learned potentials relaxed some other structures of this formula and put them higher, and DFT didn't calculate them, so one may still be lower.", "Spins are opposed in all of the Mo–Mo pairs at 4.15 Å and in half at 4.71 Å. The spins form (111) layers 1.1 to 2.0 Å apart, two up and two down.", "This is the lowest state found from nine collinear starts. The list's distances and energies, per Mo, are from rougher runs with fewer k-points, on the structure relaxed from parallel spins. With the full k-points, and relaxed only where that promised a gain, this state lies 1.4 meV per Mo below parallel spins. Relaxing this order promised next to no gain, so its structure is the one to which the parallel start relaxed. The list leaves out further states, from −0.6 up.", "The electrons with a U may settle in several states, and this is the lowest that a search found in this cell.", "The gap in r²SCAN+U+rVV10 may be too narrow, but a U on Mo or W can also open a gap in a crystal that is really a metal."]}}